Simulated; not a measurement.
{"formula": "SrSi7P10", "space_group": "P1", "property": "surface energy and band edges", "of": {"face": "(0 0 1)", "terminations": ["half a plane of P, with P at 0.73 Å and Sr at 1.39 Å beneath it as cut", "half a plane of P, with Si at 0.59 Å beneath it as cut"]}, "method": {"name": "r²SCAN on a slab, with HSE06 for the band edges that are marked so", "program": "dft", "known_error": "We haven't tested such a face's values against measurement."}, "notes": ["The surface stress is rough: in our test on one face of a metal, it went from 0.8 to 1.9 N/m with the mesh and the thickness.", "The cut leaves half of one plane on each side, and a face that ends in a whole plane can have very different values.", "The cut breaks 7.2 Sr–P (3.46 to 3.77 Å) and 5.2 Si–P (2.19 to 2.30 Å) bonds per nm², for the two new faces together.", "The slab's two sides differ, so its energy and stress are their means, and any pair of numbers is in the order of the terminations.", "The slab is bare and stoichiometric. A learned potential (PET-OMat) chose its cut and starting positions, from which r²SCAN relaxed it, with its middle held. A reconstruction may have been missed."], "caution": "Some of these results are doubtful; see the notes after them.", "structure": {"cell": {"a": 6.185, "b": 8.095, "c": 8.193, "alpha": 106.77, "beta": 99.14, "gamma": 105.19}, "sites": [["Sr", "1a", -0.0001, 0.0031, 0.0009], ["Si", "1a", 0.0431, 0.8233, 0.4481], ["Si", "1a", 0.2342, 0.5837, 0.0865], ["Si", "1a", 0.4197, 0.2963, 0.7406], ["Si", "1a", 0.4875, 0.6384, 0.5226], ["Si", "1a", 0.5702, 0.0096, 0.363], ["Si", "1a", 0.6662, 0.3803, 0.1713], ["Si", "1a", 0.9501, 0.4617, 0.6196], ["P", "1a", 0.1027, 0.3513, 0.8182], ["P", "1a", 0.2136, 0.7252, 0.6468], ["P", "1a", 0.28, 0.092, 0.4569], ["P", "1a", 0.3508, 0.4269, 0.2509], ["P", "1a", 0.443, 0.8462, 0.081], ["P", "1a", 0.5452, 0.1608, 0.9139], ["P", "1a", 0.6722, 0.5546, 0.7285], ["P", "1a", 0.7579, 0.9046, 0.5586], ["P", "1a", 0.8392, 0.2518, 0.3473], ["P", "1a", 0.9161, 0.6389, 0.1644]], "relaxed_in": "r²SCAN", "starting_structure": "a calculated one from the Open Quantum Materials Database", "slab": {"atoms": 108, "thickness_A": 22.8, "surface_cell": {"a": 8.1, "b": 12.37, "gamma": 74.8}}}, "values": {"mean_surface_energy_J_per_m2": 0.74, "ionisation_energy_eV": null, "electron_affinity_eV": null, "mean_tensile_surface_stress_averaged_over_directions_N_per_m": 0.8, "outer_atoms_move_out_from_slab_middle_A": [{"P": -0.15}, {"P": 0.14}]}, "ground_state": {"method": "r²SCAN", "program": "dft", "energy_above_hull_meV_per_atom": 0, "magnetic_order": "none"}, "notes_on_the_results": {"notes": ["Once relaxed, the slab seems to have an electric field inside, which tilts its levels from one face to the other. So its levels are unreliable, and aren't given as values.", "Relaxing forms new P–P bonds of 2.15 Å.", "The slab has no gap, because its faces have states of their own or charge passes between them. Moments or a larger reconstruction could open a gap and lower the energy.", "Another cut of this face, which the learned potential puts about as low or lower, wasn't calculated to the end or failed a check.", "The remaining notes are on the crystal's structure and ground state.", "At its size, the gap in r²SCAN is typically 20 to 40% too narrow, by our tests, and can be under half the real one."]}, "run_times": {"this_property": ["The learned potential PET-OMat, first guess at the structure, which DFT may not use (18 atoms): 8 s on 4 vCPUs (Intel Xeon).", "The learned potential PET-OMat, screening and relaxations of candidate slabs, 5 runs (at most 128 atoms): from 73 s (1 face) to 13 min (20 faces) on 16 vCPUs, summing to 19 min.", "r²SCAN single point, 32 runs: from 9 s (18 atoms, 54 k-points) to 6.2 min (108 atoms, 27 k-points, cell with vacuum) on 16 vCPUs (AMD EPYC), summing to 66 min.", "r²SCAN single point (18 atoms, 36 k-points): 25 s on 4 vCPUs (AMD EPYC).", "r²SCAN relaxation in a fixed cell, 3 runs (cell with vacuum): from 47 s (72 atoms, 4 k-points, 9 steps) to 3.9 min (108 atoms, 15 k-points, 8 steps) on 16 vCPUs (AMD EPYC), summing to 6.8 min.", "HSE06 single point with band energies (18 atoms, 45 k-points, bands at 5 k-points): 31 s on 32 vCPUs (AMD EPYC).", "r²SCAN single point with band energies (18 atoms, 45 k-points, bands at 1 k-point): 8 s on 16 vCPUs (AMD EPYC).", "r²SCAN single point with band energies (18 atoms, 36 k-points, bands at 1 k-point): 25 s on 4 vCPUs (AMD EPYC).", "HSE06 single point (72 atoms, 6 k-points, cell with vacuum): 47 min on 16 vCPUs (AMD EPYC).", "Together these used 37 vCPU-hours.", "These runs were for 8 cuts of its faces together."]}}